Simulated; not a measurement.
{"material": "amorphous Ge₁₇Te₈₃", "nominal_atomic_percent": {"Ge": 17.0, "Te": 83.0}, "how_its_cells_were_made": "A learned potential (a NEP) cooled 6 melts of about 100 atoms (starting temperature 1200 K) at 0.7 K/ps, under 0.3 GPa, and another, PET-MAD, annealed them. VASP, in r²SCAN+rVV10 without spin, then relaxed each glass's atoms and volume at 0 K. The melts were cooled under a load, which was chosen to bring six trial glasses near their measured densities. So fast a quench leaves more disorder than a real glass has, and the composition may really crystallise or unmix.", "cell": "Number 3 of 6. One cell's values scatter about the glass's.", "atoms_in_the_cell": {"Ge": 17, "Te": 83}, "structure": {"method": "A learned potential's quench, last relaxed in r²SCAN+rVV10 by our DFT code.", "cubic_cell_side_angstrom": 15.3, "positions_angstrom": {"Ge": [[10.42, 14.35, 8.01], [1.14, 1.35, 10.95], [7.32, 14.48, 10.41], [5.05, 8.47, 14.88], [5.17, 12.08, 8.33], [0.04, 9.93, 10.92], [14.42, 8.45, 7.46], [0.88, 0.72, 1.66], [1.48, 6.73, 15.2], [7.1, 7.14, 12.74], [8.89, 9.78, 0.06], [6.8, 3.96, 7.4], [5.36, 5.27, 10.59], [6.37, 7.05, 1.37], [12.45, 12.98, 3.4], [12.7, 8.83, 11.18], [14.21, 8.8, 1.99]], "Te": [[2.34, 8.03, 2.14], [3.28, 7.39, 13.27], [2.06, 14.73, 12.53], [4.64, 9.34, 4.94], [11.39, 13.72, 10.37], [1.35, 11.08, 14.31], [1.24, 7.36, 6.33], [6.51, 4.46, 13.09], [3.33, 2.67, 5.28], [8.92, 9.34, 11.62], [3.06, 13.63, 3.49], [13.86, 0.65, 11.31], [11.38, 6.85, 12.41], [12.32, 8.66, 5.95], [6.79, 14.53, 2.76], [4.57, 13.8, 6.43], [14.87, 8.71, 14.61], [2.79, 4.16, 1.2], [9.43, 0.17, 3.09], [7.95, 15.2, 7.97], [10.53, 0.85, 13.78], [10.85, 12.0, 6.94], [0.52, 10.57, 3.23], [12.3, 4.67, 5.18], [8.57, 5.85, 3.66], [2.3, 10.26, 6.21], [2.49, 10.96, 11.56], [4.71, 6.61, 5.12], [14.99, 5.01, 13.21], [2.58, 1.61, 14.24], [13.74, 15.1, 0.56], [11.26, 5.74, 2.85], [6.61, 1.11, 12.09], [6.33, 12.58, 4.59], [1.3, 1.29, 8.37], [14.7, 6.35, 2.6], [8.08, 5.53, 10.71], [14.38, 12.06, 12.52], [6.64, 9.27, 9.99], [14.05, 11.72, 5.04], [9.01, 12.85, 11.5], [8.59, 7.04, 15.05], [12.02, 10.83, 13.07], [11.93, 0.79, 6.77], [0.53, 14.87, 4.08], [4.93, 13.47, 10.48], [6.62, 10.42, 13.8], [2.52, 13.99, 0.73], [9.59, 1.92, 5.69], [11.05, 6.34, 7.0], [0.08, 4.78, 6.92], [12.89, 6.38, 14.69], [6.18, 6.52, 7.53], [9.88, 2.13, 11.45], [8.39, 2.45, 1.72], [11.74, 9.56, 2.06], [5.18, 12.94, 14.7], [0.98, 7.38, 10.63], [14.8, 10.84, 8.5], [2.48, 3.97, 8.31], [12.46, 3.03, 10.83], [5.58, 4.49, 0.56], [3.57, 1.81, 2.65], [15.07, 3.23, 1.86], [7.5, 10.96, 7.99], [13.87, 6.79, 9.46], [8.68, 8.5, 4.4], [6.39, 2.9, 5.1], [0.39, 2.5, 5.05], [10.06, 12.51, 4.35], [7.38, 9.91, 2.39], [14.63, 14.27, 9.16], [10.72, 2.92, 0.31], [5.38, 2.83, 9.32], [10.67, 9.02, 9.43], [7.06, 14.93, 14.43], [14.1, 2.7, 14.47], [2.25, 3.47, 12.05], [12.59, 12.03, 0.98], [12.81, 0.33, 3.14], [9.33, 3.66, 8.0], [3.65, 10.23, 1.0], [3.52, 10.04, 8.79]]}}, "density": {"method": "The volume that VASP's r²SCAN+rVV10 gave after the learned potential's quench.", "known_error": "It was about 4% under the measured density in 32 chalcogenide glasses and films.", "g_per_cm3": 5.48}, "thermal_conductivity": {"method": "Calculated by the harmonic theory of Allen and Feldman, in r²SCAN+rVV10 without spin, by our plane-wave PAW DFT code. That relaxed the cell's atoms again at its volume, to 0.003 eV/Å, and found its force constants by perturbation theory, at 300 eV and Γ. They were interpolated to 4×4×4 wavevectors. The long-ranged forces of the Born charges are left out in this cell, where the filled and empty levels at that k-point, which may be a defect's, lie within 0.5 eV, and the levels there are smeared by 0.05 eV. A mode's diffusivity sums its couplings to the others by the heat flux, and we gave that sum's delta function a Gaussian's standard deviation of 0.26 meV, which is four spacings of the lower half of the modes. The modes have Bose–Einstein statistics, and the structure is frozen at every temperature. Anharmonicity, the long free paths of sound waves, any electrons' heat and a film's interfaces are left out.", "known_error": "It usually reads low, and it failed its check on changes. For about 35 chalcogenide glasses and films at room temperature, it gave a median of about 0.75 of the measured value, and 0.6 to 1.15 for eight in ten. Most bulk selenides read about 0.7, as did Ge₂Sb₂Te₅, the best-measured film, while one laboratory's films and two Te-rich glasses mostly read high. It followed the changes among bulk Ge–Ga–Se glasses, but among like tellurides it did worse than assuming none. Other temperatures are unchecked, and many such glasses soften or crystallise below 600 K.", "cautions": ["Some of these results are doubtful; see the notes after them."], "at_300_k_w_per_m_k": 0.128, "along_x_y_and_z_at_300_k_w_per_m_k": [0.126, 0.128, 0.131], "by_temperature_w_per_m_k": {"100 K": 0.122, "150 K": 0.126, "200 K": 0.127, "250 K": 0.128, "300 K": 0.128, "400 K": 0.129, "500 K": 0.129, "600 K": 0.129}, "notes_on_the_results": {"cautions": ["In this cell, some interpolated modes away from Γ are imaginary, and are left out."]}}, "run_times": ["r²SCAN+rVV10 relaxation, perturbation theory and Allen–Feldman sums in our DFT code (100 atoms): 3,283 s on 16 vCPUs (AMD EPYC)."]}